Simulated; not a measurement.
{"formula": "Rh3GaAl2", "space_group": "P4/mmm", "property": "plasma frequency and Fermi velocity", "method": {"name": "r²SCAN", "program": "The DFT code and BoltzTraP2 26.3.1", "known_error": "In our tests on 28 metals, its plasma frequencies missed the measured ones by 13% in the median and were mostly too high, most of all in the magnets Fe and FeSn, at 1.7 and 2.6 times the measured."}, "notes": ["BoltzTraP2 interpolated the bands from 4140 irreducible k-points. The sums over the Fermi surface are at 300 K, without spin–orbit coupling. The plasma frequency is Drude's, unscreened. All electrons are taken to have one mean free path λ, which isn't calculated. Correlations that make electrons heavier are left out."], "values": {"plasma_frequency_eV": 4.71, "rms_fermi_velocity_1e5_m_per_s": 6.85, "resistivity_times_mean_free_path_1e-16_ohm_m2": 17.6, "lowest_plasma_frequency_eV": 4.65, "highest_plasma_frequency_eV": 4.75, "resistivity_times_mean_free_path_along_best_axis_1e-16_ohm_m2": 17.2, "resistivity_times_mean_free_path_along_worst_axis_1e-16_ohm_m2": 18.4}, "structure": {"cell": {"a": 2.986, "c": 8.952}, "sites": [["Rh", "1a", 0, 0, 0], ["Rh", "2g", 0, 0, 0.3322], ["Ga", "1d", 0.5, 0.5, 0.5], ["Al", "2h", 0.5, 0.5, 0.1657]], "relaxed_in": "r²SCAN", "starting_structure": "a calculated one from the Open Quantum Materials Database"}, "ground_state": {"method": "r²SCAN", "program": "dft", "energy_above_hull_meV_per_atom": 0, "magnetic_order": "none"}, "notes_on_the_results": {"notes": ["The plasma frequency is 4.75 eV in the ab plane and 4.65 along c, with a root mean square of 4.71. On their own k-mesh, these sums have 0.24 states per eV and atom at the Fermi level.", "The resistivity times λ is 17.2 × 10⁻¹⁶ Ω m² in the ab plane and 18.4 along c, with a harmonic mean of 17.6."]}, "run_times": {"this_property": ["r²SCAN single point with band energies, 6 runs (6 atoms, 588 k-points): from 11 s (bands at 105 k-points) to 16 s (bands at 320 k-points) on 4 vCPUs (AMD EPYC), summing to 87 s.", "r²SCAN single point with band energies, 5 runs (6 atoms, 588 k-points): from 7 s (bands at 576 k-points) to 14 s (bands at 1,496 k-points) on 16 vCPUs (AMD EPYC), summing to 56 s.", "BoltzTraP2, band interpolation and Boltzmann transport, 4 runs (6 atoms, 5 bands): from 8 s (105 irreducible k-points) to 22 s (1,496 irreducible k-points) on 4 vCPUs (AMD EPYC), summing to 52 s.", "BoltzTraP2, band interpolation and Boltzmann transport (6 atoms, 5 bands, 4,140 irreducible k-points): 1.7 min on 32 vCPUs (AMD EPYC).", "Together these used 78 vCPU-minutes."]}}